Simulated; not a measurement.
{"series": "On HfF₄(100), one Hf atom takes one C₂H₅ after another", "what_changes": "their number", "about": "These values are gathered from the members' own records, and the series may have further members that aren't given here. A pair of members is compared in the methods that have both. The methods disagree on it if two put it in opposite orders, each by more than any stated margin, and it's otherwise too close to tell if one is within that margin. Signs are counted likewise. A percentage is null where the mean size is within the margin. Agreement between methods doesn't show that they're right.", "quantities": [{"quantity": "the energy to take up the last ligand from its acid, in eV", "methods_and_checks": ["A model of a step in thermal atomic layer etching. Materials and reagents are varied systematically, so this pair needn't be a known or workable etch. Each value is the energy of its equation's right side less the left, so a large positive one is a very unfavourable step. What isn't in square brackets is a gas. Each gas is the one written molecule, though some would condense or form dimers, as those of Al and Ga do strongly. Plane-wave PAW DFT, with no zero-point terms. Learned potentials proposed the structures, r²SCAN+rVV10 converged them, and any other method is a single point on those. RPBE has no dispersion term, so can put a state that dispersion binds, as it does a large adsorbed molecule, far too high. This sort missed our check against the temperatures at which chlorosilanes and TiCl₄ begin to etch fluoride powders, which tests only an order. Over 17 cases, the energy of an atom's whole removal from one flat face in r²SCAN+rVV10 put 28 of 38 like pairs (74%) in the measured order, where the mark was 75% and chance gives 50%. Those cases rest on seven slabs, and no other ligand or sort of surface was tested. With two or more ligands on the atom, one search alone can miss a far lower form. "], "members": [{"member": "1", "note": "[surface] + C₂H₆ → [Hf with 1 C₂H₅] + HF.", "r²SCAN+rVV10": 2.18, "HSE06-D3(BJ)": 2.08, "rev-vdW-DF2": 2.21, "RPBE": 2.65, "ωB97M-V": 2.14}, {"member": "2", "note": "[Hf with 1 C₂H₅] + C₂H₆ → [Hf with 2 C₂H₅] + HF. With 2 C₂H₅, a form with a ligand on a neighbouring atom may lie lower.", "r²SCAN+rVV10": 2.79, "HSE06-D3(BJ)": 2.7, "rev-vdW-DF2": 2.77, "ωB97M-V": 2.69}, {"member": "3", "note": "[Hf with 2 C₂H₅] + C₂H₆ → [Hf with 3 C₂H₅] + HF. With 2 C₂H₅, a form with a ligand on a neighbouring atom may lie lower. With 3 C₂H₅, a form with a ligand on a neighbouring atom may lie lower.", "r²SCAN+rVV10": 3.15, "HSE06-D3(BJ)": 2.97, "rev-vdW-DF2": 3.01, "ωB97M-V": 3.07}, {"member": "4", "note": "[Hf with 3 C₂H₅] + C₂H₆ → [Hf with 4 C₂H₅] + HF. With 3 C₂H₅, a form with a ligand on a neighbouring atom may lie lower. With 4 C₂H₅, a form with a ligand on a neighbouring atom may lie lower. With 4 C₂H₅, the bonding C of one lies under the surface, and no way there was calculated. So that state's energy isn't that of binding on top.", "r²SCAN+rVV10": 3.28, "HSE06-D3(BJ)": 3.14, "rev-vdW-DF2": 3.17, "ωB97M-V": 3.26}]}, {"quantity": "the energy for the atom to leave with its ligands, in eV", "methods_and_checks": ["A model of a step in thermal atomic layer etching. Materials and reagents are varied systematically, so this pair needn't be a known or workable etch. Each value is the energy of its equation's right side less the left, so a large positive one is a very unfavourable step. What isn't in square brackets is a gas. Each gas is the one written molecule, though some would condense or form dimers, as those of Al and Ga do strongly. Plane-wave PAW DFT, with no zero-point terms. Learned potentials proposed the structures, r²SCAN+rVV10 converged them, and any other method is a single point on those. RPBE has no dispersion term, so can put a state that dispersion binds, as it does a large adsorbed molecule, far too high. This sort missed our check against the temperatures at which chlorosilanes and TiCl₄ begin to etch fluoride powders, which tests only an order. Over 17 cases, the energy of an atom's whole removal from one flat face in r²SCAN+rVV10 put 28 of 38 like pairs (74%) in the measured order, where the mark was 75% and chance gives 50%. Those cases rest on seven slabs, and no other ligand or sort of surface was tested. With two or more ligands on the atom, one search alone can miss a far lower form. "], "members": [{"member": "1", "note": "[Hf with 1 C₂H₅] → [vacancy] + HfF₃(C₂H₅).", "r²SCAN+rVV10": 3.82, "HSE06-D3(BJ)": 3.38, "rev-vdW-DF2": 2.75, "RPBE": 0.46, "ωB97M-V": 3.85}, {"member": "2", "note": "[Hf with 2 C₂H₅] → [vacancy] + HfF₂(C₂H₅)₂. With 2 C₂H₅, a form with a ligand on a neighbouring atom may lie lower.", "r²SCAN+rVV10": 3.54, "HSE06-D3(BJ)": 3.07, "rev-vdW-DF2": 2.43, "ωB97M-V": 3.6}, {"member": "3", "note": "[Hf with 3 C₂H₅] → [vacancy] + HfF(C₂H₅)₃. With 3 C₂H₅, a form with a ligand on a neighbouring atom may lie lower.", "r²SCAN+rVV10": 3.0, "HSE06-D3(BJ)": 2.61, "rev-vdW-DF2": 1.99, "RPBE": -1.0, "ωB97M-V": 3.1}, {"member": "4", "note": "[Hf with 4 C₂H₅] → [vacancy] + Hf(C₂H₅)₄. With 4 C₂H₅, a form with a ligand on a neighbouring atom may lie lower. With 4 C₂H₅, the bonding C of one lies under the surface, and no way there was calculated. So that state's energy isn't that of binding on top.", "r²SCAN+rVV10": 2.4, "rev-vdW-DF2": 1.43, "ωB97M-V": 2.46}]}, {"quantity": "the energy of the whole removal from this site, in eV", "methods_and_checks": ["A model of a step in thermal atomic layer etching. Materials and reagents are varied systematically, so this pair needn't be a known or workable etch. Each value is the energy of its equation's right side less the left, so a large positive one is a very unfavourable step. What isn't in square brackets is a gas. Each gas is the one written molecule, though some would condense or form dimers, as those of Al and Ga do strongly. Plane-wave PAW DFT, with no zero-point terms. Learned potentials proposed the structures, r²SCAN+rVV10 converged them, and any other method is a single point on those. RPBE has no dispersion term, so can put a state that dispersion binds, as it does a large adsorbed molecule, far too high. This sort missed our check against the temperatures at which chlorosilanes and TiCl₄ begin to etch fluoride powders, which tests only an order. Over 17 cases, the energy of an atom's whole removal from one flat face in r²SCAN+rVV10 put 28 of 38 like pairs (74%) in the measured order, where the mark was 75% and chance gives 50%. Those cases rest on seven slabs, and no other ligand or sort of surface was tested. With two or more ligands on the atom, one search alone can miss a far lower form. "], "members": [{"member": "1", "note": "[surface] + C₂H₆ → [vacancy] + HfF₃(C₂H₅) + HF.", "r²SCAN+rVV10": 5.99, "HSE06-D3(BJ)": 5.46, "rev-vdW-DF2": 4.96, "RPBE": 3.12, "ωB97M-V": 5.98}, {"member": "2", "note": "[surface] + 2 C₂H₆ → [vacancy] + HfF₂(C₂H₅)₂ + 2 HF.", "r²SCAN+rVV10": 8.5, "HSE06-D3(BJ)": 7.85, "rev-vdW-DF2": 7.41, "RPBE": 5.63, "ωB97M-V": 8.43}, {"member": "3", "note": "[surface] + 3 C₂H₆ → [vacancy] + HfF(C₂H₅)₃ + 3 HF.", "r²SCAN+rVV10": 11.12, "HSE06-D3(BJ)": 10.36, "rev-vdW-DF2": 9.98, "RPBE": 8.28, "ωB97M-V": 11.0}, {"member": "4", "note": "[surface] + 4 C₂H₆ → [vacancy] + Hf(C₂H₅)₄ + 4 HF.", "r²SCAN+rVV10": 13.8, "HSE06-D3(BJ)": 12.91, "rev-vdW-DF2": 12.58, "RPBE": 10.95, "ωB97M-V": 13.63}], "agreement": {"margin": 0.03, "all methods but RPBE": {"on_each_member's_sign": {"agree": 4, "disagree": 0}, "on_each_pair's_order": {"agree": 6, "disagree": 0}}, "all methods": {"on_each_member's_sign": {"agree": 4, "disagree": 0}, "on_each_pair's_order": {"agree": 6, "disagree": 0}}, "HSE06-D3(BJ) against r²SCAN+rVV10": {"on_each_member's_sign": {"agree": 4, "disagree": 0}, "on_each_pair's_order": {"agree": 6, "disagree": 0}, "mean_difference": -0.708, "mean_absolute_difference_as_percent_of_the_mean_size": 7.2, "mean_absolute_difference_in_changes_between_members_as_percent_of_their_mean_size": 4.6}, "rev-vdW-DF2 against r²SCAN+rVV10": {"on_each_member's_sign": {"agree": 4, "disagree": 0}, "on_each_pair's_order": {"agree": 6, "disagree": 0}, "mean_difference": -1.12, "mean_absolute_difference_as_percent_of_the_mean_size": 11.4, "mean_absolute_difference_in_changes_between_members_as_percent_of_their_mean_size": 2.4}, "ωB97M-V against r²SCAN+rVV10": {"on_each_member's_sign": {"agree": 4, "disagree": 0}, "on_each_pair's_order": {"agree": 6, "disagree": 0}, "mean_difference": -0.0925, "mean_absolute_difference_as_percent_of_the_mean_size": 0.9, "mean_absolute_difference_in_changes_between_members_as_percent_of_their_mean_size": 2.0}, "RPBE against r²SCAN+rVV10": {"on_each_member's_sign": {"agree": 4, "disagree": 0}, "on_each_pair's_order": {"agree": 6, "disagree": 0}, "mean_difference": -2.86, "mean_absolute_difference_as_percent_of_the_mean_size": 29.0, "mean_absolute_difference_in_changes_between_members_as_percent_of_their_mean_size": 0.4}}}, {"quantity": "the energy of the whole removal from the bulk crystal, in eV", "methods_and_checks": ["A model of a step in thermal atomic layer etching. Materials and reagents are varied systematically, so this pair needn't be a known or workable etch. Each value is the energy of its equation's right side less the left, so a large positive one is a very unfavourable step. What isn't in square brackets is a gas. Each gas is the one written molecule, though some would condense or form dimers, as those of Al and Ga do strongly. Plane-wave PAW DFT, with no zero-point terms. Learned potentials proposed the structures, r²SCAN+rVV10 converged them, and any other method is a single point on those. RPBE has no dispersion term, so can put a state that dispersion binds, as it does a large adsorbed molecule, far too high. This sort missed our check against the temperatures at which chlorosilanes and TiCl₄ begin to etch fluoride powders, which tests only an order. Over 17 cases, the energy of an atom's whole removal from one flat face in r²SCAN+rVV10 put 28 of 38 like pairs (74%) in the measured order, where the mark was 75% and chance gives 50%. Those cases rest on seven slabs, and no other ligand or sort of surface was tested. With two or more ligands on the atom, one search alone can miss a far lower form. "], "members": [{"member": "1", "note": "[Hf's share of the crystal] + C₂H₆ → HfF₃(C₂H₅) + HF.", "r²SCAN+rVV10": 5.07, "HSE06-D3(BJ)": 4.61, "rev-vdW-DF2": 4.25, "RPBE": 2.8, "ωB97M-V": 5.07}, {"member": "2", "note": "[Hf's share of the crystal] + 2 C₂H₆ → HfF₂(C₂H₅)₂ + 2 HF.", "r²SCAN+rVV10": 7.58, "HSE06-D3(BJ)": 7.0, "rev-vdW-DF2": 6.69, "RPBE": 5.31, "ωB97M-V": 7.52}, {"member": "3", "note": "[Hf's share of the crystal] + 3 C₂H₆ → HfF(C₂H₅)₃ + 3 HF.", "r²SCAN+rVV10": 10.2, "HSE06-D3(BJ)": 9.52, "rev-vdW-DF2": 9.26, "RPBE": 7.96, "ωB97M-V": 10.09}, {"member": "4", "note": "[Hf's share of the crystal] + 4 C₂H₆ → Hf(C₂H₅)₄ + 4 HF.", "r²SCAN+rVV10": 12.88, "HSE06-D3(BJ)": 12.06, "rev-vdW-DF2": 11.87, "RPBE": 10.63, "ωB97M-V": 12.72}], "agreement": {"margin": 0.03, "all methods but RPBE": {"on_each_member's_sign": {"agree": 4, "disagree": 0}, "on_each_pair's_order": {"agree": 6, "disagree": 0}}, "all methods": {"on_each_member's_sign": {"agree": 4, "disagree": 0}, "on_each_pair's_order": {"agree": 6, "disagree": 0}}, "HSE06-D3(BJ) against r²SCAN+rVV10": {"on_each_member's_sign": {"agree": 4, "disagree": 0}, "on_each_pair's_order": {"agree": 6, "disagree": 0}, "mean_difference": -0.635, "mean_absolute_difference_as_percent_of_the_mean_size": 7.1, "mean_absolute_difference_in_changes_between_members_as_percent_of_their_mean_size": 4.5}, "rev-vdW-DF2 against r²SCAN+rVV10": {"on_each_member's_sign": {"agree": 4, "disagree": 0}, "on_each_pair's_order": {"agree": 6, "disagree": 0}, "mean_difference": -0.915, "mean_absolute_difference_as_percent_of_the_mean_size": 10.2, "mean_absolute_difference_in_changes_between_members_as_percent_of_their_mean_size": 2.4}, "ωB97M-V against r²SCAN+rVV10": {"on_each_member's_sign": {"agree": 4, "disagree": 0}, "on_each_pair's_order": {"agree": 6, "disagree": 0}, "mean_difference": -0.0825, "mean_absolute_difference_as_percent_of_the_mean_size": 0.9, "mean_absolute_difference_in_changes_between_members_as_percent_of_their_mean_size": 2.0}, "RPBE against r²SCAN+rVV10": {"on_each_member's_sign": {"agree": 4, "disagree": 0}, "on_each_pair's_order": {"agree": 6, "disagree": 0}, "mean_difference": -2.26, "mean_absolute_difference_as_percent_of_the_mean_size": 25.3, "mean_absolute_difference_in_changes_between_members_as_percent_of_their_mean_size": 0.4}}}, {"quantity": "the energy to take up the last ligand from another reagent, in eV", "methods_and_checks": ["A model of a step in thermal atomic layer etching. Materials and reagents are varied systematically, so this pair needn't be a known or workable etch. Each value is the energy of its equation's right side less the left, so a large positive one is a very unfavourable step. What isn't in square brackets is a gas. Each gas is the one written molecule, though some would condense or form dimers, as those of Al and Ga do strongly. Plane-wave PAW DFT, with no zero-point terms. Learned potentials proposed the structures, r²SCAN+rVV10 converged them, and any other method is a single point on those. RPBE has no dispersion term, so can put a state that dispersion binds, as it does a large adsorbed molecule, far too high. This sort missed our check against the temperatures at which chlorosilanes and TiCl₄ begin to etch fluoride powders, which tests only an order. Over 17 cases, the energy of an atom's whole removal from one flat face in r²SCAN+rVV10 put 28 of 38 like pairs (74%) in the measured order, where the mark was 75% and chance gives 50%. Those cases rest on seven slabs, and no other ligand or sort of surface was tested. With two or more ligands on the atom, one search alone can miss a far lower form. "], "members": [{"member": "1", "note": "[surface] + Zn(C₂H₅)₂ → [Hf with 1 C₂H₅] + ZnF(C₂H₅).", "r²SCAN+rVV10": 0.86, "HSE06-D3(BJ)": 0.87, "rev-vdW-DF2": 0.95, "RPBE": 1.37, "ωB97M-V": 0.88}, {"member": "2", "note": "[Hf with 1 C₂H₅] + Zn(C₂H₅)₂ → [Hf with 2 C₂H₅] + ZnF(C₂H₅). With 2 C₂H₅, a form with a ligand on a neighbouring atom may lie lower.", "r²SCAN+rVV10": 1.47, "HSE06-D3(BJ)": 1.48, "rev-vdW-DF2": 1.5, "ωB97M-V": 1.43}, {"member": "3", "note": "[Hf with 2 C₂H₅] + Zn(C₂H₅)₂ → [Hf with 3 C₂H₅] + ZnF(C₂H₅). With 2 C₂H₅, a form with a ligand on a neighbouring atom may lie lower. With 3 C₂H₅, a form with a ligand on a neighbouring atom may lie lower.", "r²SCAN+rVV10": 1.83, "HSE06-D3(BJ)": 1.75, "rev-vdW-DF2": 1.74, "ωB97M-V": 1.81}, {"member": "4", "note": "[Hf with 3 C₂H₅] + Zn(C₂H₅)₂ → [Hf with 4 C₂H₅] + ZnF(C₂H₅). With 3 C₂H₅, a form with a ligand on a neighbouring atom may lie lower. With 4 C₂H₅, a form with a ligand on a neighbouring atom may lie lower. With 4 C₂H₅, the bonding C of one lies under the surface, and no way there was calculated. So that state's energy isn't that of binding on top.", "r²SCAN+rVV10": 1.96, "HSE06-D3(BJ)": 1.93, "rev-vdW-DF2": 1.9, "ωB97M-V": 2.0}]}, {"quantity": "the energy of the whole removal from this site by that reagent, in eV", "methods_and_checks": ["A model of a step in thermal atomic layer etching. Materials and reagents are varied systematically, so this pair needn't be a known or workable etch. Each value is the energy of its equation's right side less the left, so a large positive one is a very unfavourable step. What isn't in square brackets is a gas. Each gas is the one written molecule, though some would condense or form dimers, as those of Al and Ga do strongly. Plane-wave PAW DFT, with no zero-point terms. Learned potentials proposed the structures, r²SCAN+rVV10 converged them, and any other method is a single point on those. RPBE has no dispersion term, so can put a state that dispersion binds, as it does a large adsorbed molecule, far too high. This sort missed our check against the temperatures at which chlorosilanes and TiCl₄ begin to etch fluoride powders, which tests only an order. Over 17 cases, the energy of an atom's whole removal from one flat face in r²SCAN+rVV10 put 28 of 38 like pairs (74%) in the measured order, where the mark was 75% and chance gives 50%. Those cases rest on seven slabs, and no other ligand or sort of surface was tested. With two or more ligands on the atom, one search alone can miss a far lower form. "], "members": [{"member": "1", "note": "[surface] + Zn(C₂H₅)₂ → [vacancy] + HfF₃(C₂H₅) + ZnF(C₂H₅).", "r²SCAN+rVV10": 4.68, "HSE06-D3(BJ)": 4.24, "rev-vdW-DF2": 3.7, "RPBE": 1.84, "ωB97M-V": 4.72}, {"member": "2", "note": "[surface] + 2 Zn(C₂H₅)₂ → [vacancy] + HfF₂(C₂H₅)₂ + 2 ZnF(C₂H₅).", "r²SCAN+rVV10": 5.87, "HSE06-D3(BJ)": 5.41, "rev-vdW-DF2": 4.87, "RPBE": 3.07, "ωB97M-V": 5.91}, {"member": "3", "note": "[surface] + 3 Zn(C₂H₅)₂ → [vacancy] + HfF(C₂H₅)₃ + 3 ZnF(C₂H₅).", "r²SCAN+rVV10": 7.16, "HSE06-D3(BJ)": 6.71, "rev-vdW-DF2": 6.18, "RPBE": 4.43, "ωB97M-V": 7.22}, {"member": "4", "note": "[surface] + 4 Zn(C₂H₅)₂ → [vacancy] + Hf(C₂H₅)₄ + 4 ZnF(C₂H₅).", "r²SCAN+rVV10": 8.52, "HSE06-D3(BJ)": 8.04, "rev-vdW-DF2": 7.52, "RPBE": 5.82, "ωB97M-V": 8.58}], "agreement": {"margin": 0.03, "all methods but RPBE": {"on_each_member's_sign": {"agree": 4, "disagree": 0}, "on_each_pair's_order": {"agree": 6, "disagree": 0}}, "all methods": {"on_each_member's_sign": {"agree": 4, "disagree": 0}, "on_each_pair's_order": {"agree": 6, "disagree": 0}}, "HSE06-D3(BJ) against r²SCAN+rVV10": {"on_each_member's_sign": {"agree": 4, "disagree": 0}, "on_each_pair's_order": {"agree": 6, "disagree": 0}, "mean_difference": -0.458, "mean_absolute_difference_as_percent_of_the_mean_size": 7.0, "mean_absolute_difference_in_changes_between_members_as_percent_of_their_mean_size": 1.0}, "rev-vdW-DF2 against r²SCAN+rVV10": {"on_each_member's_sign": {"agree": 4, "disagree": 0}, "on_each_pair's_order": {"agree": 6, "disagree": 0}, "mean_difference": -0.99, "mean_absolute_difference_as_percent_of_the_mean_size": 15.1, "mean_absolute_difference_in_changes_between_members_as_percent_of_their_mean_size": 0.6}, "ωB97M-V against r²SCAN+rVV10": {"on_each_member's_sign": {"agree": 4, "disagree": 0}, "on_each_pair's_order": {"agree": 6, "disagree": 0}, "mean_difference": 0.05, "mean_absolute_difference_as_percent_of_the_mean_size": 0.8, "mean_absolute_difference_in_changes_between_members_as_percent_of_their_mean_size": 0.6}, "RPBE against r²SCAN+rVV10": {"on_each_member's_sign": {"agree": 4, "disagree": 0}, "on_each_pair's_order": {"agree": 6, "disagree": 0}, "mean_difference": -2.77, "mean_absolute_difference_as_percent_of_the_mean_size": 42.2, "mean_absolute_difference_in_changes_between_members_as_percent_of_their_mean_size": 3.8}}}]}